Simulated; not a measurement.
{"formula": "NiNp3O10", "space_group": "P-1", "property": "relaxed structure and formation energy", "method": {"name": "r²SCAN+U (U = 2.4 eV on Ni and 1 eV on Np)", "program": "dft", "known_error": "On 18 oxides and halides of Np and Pu in our tests, each left out of the fit of its elements' energies, it missed measured formation enthalpies by 0.04 eV per atom on average, but, partly against estimated enthalpies, it put some halides 0.05 to 0.27 too low."}, "notes": ["A learned potential took the relaxation's first steps, and DFT finished it. No distortion of lower symmetry was looked for, except any that an order of spins or orbitals brings, so the crystal may be unstable against one.", "The values with spin–orbit coupling rest on a further run, with no atom moved and the spins started along c. All the others leave it out.", "The hull is built from a list of measured and predicted phases of these elements, in the same method. Most of those were relaxed by a learned potential and then loosely by DFT, which in a few left the potential's cell as it was.", "The energies of the metals with a U, and of O₂, F₂ and Cl₂, each have a shift that is fitted to measured formation enthalpies.", "A label such as Np1 counts that element's sites, in the structure's order.", "The formation energy is relative to Ni's fitted energy, Np's fitted energy and O₂'s fitted energy.", "Our list of phases has no other structure of this formula, so none was compared.", "The moments on neptunium are the spins alone, without the orbital moment, which opposes the spin and is usually as large or larger. The real moments on neptunium, and their order, may be quite different, or they may vanish.", "Neptunium has no stable isotope, so this crystal is radioactive.", "Its gap is called direct or indirect in the zone of the magnetic cell, which is twice as large as the crystal's primitive cell and folds its bands.", "The formation energy isn't corrected for spin–orbit coupling.", "In our tests on oxides, the gap in r²SCAN with a U missed measured ones by 0.5 eV on average, and was about as often too wide as too narrow.", "With spin–orbit coupling a gap in r²SCAN+U is usually too narrow, so it needn't be nearer the real one than the gap without.", "r²SCAN+U can choose the wrong magnetic order, or give one to a crystal that really has none."], "caution": "Some of these results are doubtful; see the notes after them.", "structure": {"cell": {"a": 5.477, "b": 5.518, "c": 7.52, "alpha": 71.12, "beta": 70.31, "gamma": 73.02}, "sites": [["Ni", "1a", 0, 0, 0], ["Np", "1b", 0, 0, 0.5], ["Np", "2i", 0.4758, 0.5468, 0.2281], ["O", "2i", 0.0804, 0.9215, 0.255], ["O", "2i", 0.2301, 0.3355, 0.3469], ["O", "2i", 0.2854, 0.243, 0.8748], ["O", "2i", 0.3088, 0.6945, 0.9617], ["O", "2i", 0.3211, 0.7174, 0.5283]], "relaxed_in": "r²SCAN+U (U = 2.4 eV on Ni and 1 eV on Np)", "before_relaxation": {"source": "a guess, made by putting other elements into another crystal's structure, and relaxing or resizing it with learned potentials", "space_group": "P-1", "cell": {"a": 5.462, "b": 5.498, "c": 7.48, "alpha": 70.74, "beta": 70.64, "gamma": 72.96}, "sites": [["Ni", "1a", 0, 0, 0], ["Np", "1b", 0, 0, 0.5], ["Np", "2i", 0.4758, 0.5477, 0.2265], ["O", "2i", 0.0799, 0.918, 0.2538], ["O", "2i", 0.237, 0.3223, 0.3488], ["O", "2i", 0.2873, 0.2337, 0.8745], ["O", "2i", 0.3044, 0.69, 0.9641], ["O", "2i", 0.3165, 0.7098, 0.534]]}}, "values": {"formation_energy_eV_per_atom": -2.637, "energy_above_hull_meV_per_atom": 0, "band_gap_eV": 1.72, "gap_is_direct": true, "least_direct_gap_eV": 1.72, "density_g_per_cm3": 7.79, "volume_Å3_per_atom": 14.15, "magnetic_order": "antiferromagnetic", "kind_of_order_is_decided_in_this_method": true, "net_moment_μB_per_formula_unit": 0.0, "band_gap_with_spin_orbit_eV": 1.37, "dimensions_of_bonding": 3, "is_polar": false, "nearest_neighbours_Å": {"Np–O": 1.81, "Ni–O": 1.99}, "neighbours": {"Ni": "6 O (2 at 1.99, 2 at 2.03 and 2 at 2.13 Å) [NiO₆ octahedron, angles 82 to 98°]", "Np1": "6 O (2 at 1.91, 2 at 2.00 and 2 at 2.31 Å) [NpO₆ octahedron, uneven bonds, angles 83 to 97°]", "Np2": "7 O (2 at 1.81 to 1.84 and 5 at 2.09 to 2.52 Å, the nearest two 177° apart) [distorted NpO₇ pentagonal bipyramid]", "O1": "2 Np at 1.91 and 2.52 Å and 1 Ni at 1.99 Å", "O2": "2 Np at 1.84 and 2.31 Å (168° apart)", "O3": "1 Np at 1.81 Å and 1 Ni at 2.13 Å", "O4": "1 Ni at 2.03 Å and 2 Np at 2.09 and 2.29 Å", "O5": "3 Np (1 at 2.00, 1 at 2.33 and 1 at 2.51 Å)"}, "shortest_distances_of_other_pairs_Å": {"Ni–Np": 3.52, "Np–Np": 3.54}, "lowest_mixture_of_other_formulas": [{"formula": "NpO3", "space_group": "I4/mcm", "share_of_atoms": 0.571, "formation_energy_eV_per_atom": -2.846, "structure_is_by_analogy": true}, {"formula": "NiNpO4", "space_group": "P2_1/c", "share_of_atoms": 0.429, "formation_energy_eV_per_atom": -2.33, "structure_is_from": "Alexandria"}], "energy_above_that_mixture_meV_per_atom": -12}, "notes_on_the_results": {"notes": ["Through its 6 O, Ni shares edges with 2 Np, and corners with 6 Np. Through its 6 O, Np1 shares edges with 2 Np, and corners with 2 Ni and 4 Np (Np–O–Np 139 to 168°). Through its 7 O, Np2 shares edges with 1 Ni and 3 Np, and corners with 2 Ni and 2 Np.", "The relaxed crystal is itself among the listed phases, one built by analogy with a form of NiU₃O₁₀.", "Occupations of the d and f shells' natural orbitals, out of 1 for each spin, with U = 2.4 eV on Ni and 1 eV on Np: Ni, majority 1.00, 0.99 × 2, 0.98 × 2 and minority 0.99 × 3, 0.16, 0.12; Np1, majority 1.00, 0.52, 0.39, 0.22, 0.18, 0.14, 0.08 and minority 0.37, 0.30, 0.19, 0.15, 0.11, 0.07, 0.00; Np2, majority 1.00, 0.57, 0.27, 0.26, 0.18, 0.11, 0.08 and minority 0.47, 0.23, 0.22, 0.13, 0.09, 0.08, 0.01. These 5f orbitals are found without spin–orbit coupling, which would mix them, so the real states are combinations of them.", "The electrons with a U may settle in several states, and this is the lowest that a search found in this cell."]}, "run_times": {"relaxation_and_ground_state": ["The learned potential PET-OMat, first guess at the structure, which DFT may not use (14 atoms): 12 s on 4 vCPUs (AMD EPYC).", "r²SCAN+U single point, 29 runs (spin-polarised): from 15 s (14 atoms, 60 k-points, light settings) to 2.6 min (28 atoms, 120 k-points) on 16 vCPUs, summing to 27 min.", "r²SCAN+U single point (14 atoms, 60 k-points, light settings): 54 s on 4 vCPUs (Intel Xeon).", "r²SCAN+U search for the lowest filling of the orbitals, 2 runs (spin-polarised, light settings): 47 s (28 atoms, 8 k-points) and 53 s (14 atoms, 18 k-points) on 4 vCPUs (Intel Xeon).", "r²SCAN+U relaxation (14 atoms, 60 k-points, spin-polarised, 10 steps): 5.6 min on 16 vCPUs (Intel Xeon).", "r²SCAN+U single point with band energies, 3 runs (28 atoms, spin-polarised): from 90 s (18 k-points, bands at 13 k-points) to 3.8 min (120 k-points, bands at 110 k-points) on 16 vCPUs (Intel Xeon), summing to 8.0 min.", "r²SCAN+U+SOC single point with band energies (28 atoms, 18 k-points, bands at 13 k-points): 6.8 min on 16 vCPUs (Intel Xeon).", "r²SCAN+U+SOC single point with band energies (28 atoms, 18 k-points, with a search for the band edges over many further k-points): 60 min on 32 vCPUs (Intel Xeon).", "Together these used 45 vCPU-hours."]}}